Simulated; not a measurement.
{"formula": "Mg3Au4Ga", "space_group": "P4/mmm", "property": "relaxed structure and formation energy", "method": {"name": "r²SCAN", "program": "dft", "known_error": "On alloys and other crystals with few anions or none in our tests, it missed measured formation enthalpies by 0.05 eV per atom and volumes by 1.5% on average. Its competing phases and elements may have used any of our builds. Put on one zero, their energies agreed within 0.13 meV per atom in nine of ten, but about one magnetic run in fifty ended in another state."}, "notes": ["A learned potential took the relaxation's first steps, and DFT finished it. No distortion of lower symmetry was looked for, except any that an order of spins or orbitals brings, so the crystal may be unstable against one.", "The values with spin–orbit coupling rest on a further run, with no atom moved. All the others leave it out.", "The hull is built from a list of measured and predicted phases of these elements, in the same method. Most of those were relaxed by a learned potential and then loosely by DFT, which in a few left the potential's cell as it was.", "In our tests the cohesive energies of 22 transition metals missed by 0.4 eV per atom on average, and a compound carries its elements' errors in proportion.", "The states at the Fermi level are averaged over about 0.1 eV.", "A label such as Mg1 counts that element's sites, in the structure's order.", "The formation energy is relative to hcp Mg, fcc Au and α-Ga.", "Our list of phases has no other structure of this formula, so none was compared."], "values": {"formation_energy_eV_per_atom": -0.493, "energy_above_hull_meV_per_atom": 31, "cohesive_energy_eV_per_atom": 3.2, "band_gap_eV": 0.0, "states_at_fermi_level_per_eV_per_atom": 0.25, "unenhanced_sommerfeld_coefficient_mJ_per_K2_per_mol_of_atoms": 0.58, "density_g_per_cm3": 11.2, "volume_Å3_per_atom": 17.25, "magnetic_order": "none", "formation_energy_with_spin_orbit_eV_per_atom": -0.498, "band_gap_with_spin_orbit_eV": 0.0, "states_at_fermi_level_with_spin_orbit_per_eV_per_atom": 0.25, "dimensions_of_bonding": 3, "is_polar": false, "nearest_neighbours_Å": {"Au–Ga": 2.8, "Mg–Au": 2.8}, "neighbours": {"Mg1": "8 Au at 2.84 Å and 4 Mg at 3.22 Å", "Mg2": "8 Au at 2.80 Å and 4 Ga at 3.22 Å", "Mg3": "8 Au at 2.84 Å and 4 Mg at 3.22 Å", "Au": "6 Mg (2 at 2.80 and 4 at 2.84 Å), 2 Ga at 2.80 Å and 5 Au (4 at 3.22 and 1 at 3.28 Å)", "Ga": "8 Au at 2.80 Å and 4 Mg at 3.22 Å"}, "lowest_mixture_of_other_formulas": [{"formula": "MgAu", "space_group": "Pm-3m", "share_of_atoms": 0.5, "formation_energy_eV_per_atom": -0.61, "structure_is_from": "the Materials Project"}, {"formula": "MgAu2Ga", "space_group": "P6_3/mmc", "share_of_atoms": 0.5, "formation_energy_eV_per_atom": -0.438, "structure_is_from": "the Materials Project"}], "energy_above_that_mixture_meV_per_atom": 31}, "structure": {"cell": {"a": 4.548, "c": 6.672}, "sites": [["Mg", "1a", 0, 0, 0], ["Mg", "1b", 0, 0, 0.5], ["Mg", "1c", 0.5, 0.5, 0], ["Au", "4i", 0, 0.5, 0.2545], ["Ga", "1d", 0.5, 0.5, 0.5]], "relaxed_in": "r²SCAN", "before_relaxation": {"source": "a calculated one from the Alexandria database", "space_group": "P4/mmm", "cell": {"a": 4.64, "c": 6.619}, "sites": [["Mg", "1a", 0, 0, 0], ["Mg", "1b", 0, 0, 0.5], ["Mg", "1c", 0.5, 0.5, 0], ["Au", "4i", 0, 0.5, 0.2528], ["Ga", "1d", 0.5, 0.5, 0.5]]}}, "notes_on_the_results": {"notes": ["No lower state came from starting with parallel spins."]}, "run_times": {"relaxation_and_ground_state": ["The learned potential PET-MAD, first guess at the structure, which DFT may not use (8 atoms): 11 s on 4 vCPUs (AMD EPYC).", "r²SCAN single point, 5 runs (8 atoms): from 10 s (256 k-points, light settings) to 16 s (640 k-points) on 4 vCPUs (AMD EPYC), summing to 69 s.", "r²SCAN relaxation (8 atoms, 256 k-points, 5 steps): 17 s on 4 vCPUs (AMD EPYC).", "r²SCAN single point with band energies (8 atoms, 288 k-points, bands at 157 k-points): 19 s on 4 vCPUs (AMD EPYC).", "r²SCAN single point with density of states (8 atoms, 245 k-points, 1,960-point k-mesh for the density of states): 16 s on 4 vCPUs (AMD EPYC).", "r²SCAN+SOC single point with density of states (8 atoms, 245 k-points, 1,960-point k-mesh for the density of states): 20 s on 16 vCPUs (AMD EPYC).", "Together these used 14 vCPU-minutes."]}}